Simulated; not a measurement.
{"formula": "MgInAlTe4", "space_group": "I-4", "property": "point defect", "of": {"defect": "Li on Mg's site"}, "method": {"name": "DD-RSH-CAM supercell at one k-point, with the atoms held where r²SCAN+rVV10 left them after a search in PBEsol, and corrected for its size", "program": "VASP 6.6.1, with our DFT code for the band gap and the permittivities, and pydefect 0.10.1 for the correction", "known_error": "Four deep acceptors' levels were 0.4 to 1.2 eV deeper than measured."}, "notes": ["Charges from +1 to −1 were calculated, in a supercell of 56 atoms whose images lie 12.4 Å apart. There, at one mean-value k-point, away from Γ, VASP relaxed eight defect structures with PBEsol, and then, with r²SCAN+rVV10, the best at each charge that the defect held. A relaxation stops, often at its first step in the second functional, once it is predicted to gain under 4 meV more in the first or 8 meV in the second, and that gain is counted. One that runs out of steps may have up to 50 meV left. The size correction (after Kumagai and Oba) uses a static permittivity of 9.2 to 10.1 by axis.", "Only the nearest neighbours are listed, so longer bonds may be left out.", "The remaining notes are on the crystal's structure and ground state.", "The gap in r²SCAN+rVV10 is typically 20 to 30% too narrow, by our tests.", "With spin–orbit coupling a gap in r²SCAN+rVV10 is usually too narrow, so it needn't be nearer the real one than the gap without."], "structure": {"cell": {"a": 6.198, "c": 12.212}, "sites": [["Mg", "2a", 0, 0, 0], ["In", "2c", 0, 0.5, 0.25], ["Al", "2b", 0, 0, 0.5], ["Te", "8g", 0.2144, 0.2608, 0.6303]], "relaxed_in": "r²SCAN+rVV10", "starting_structure": "a calculated one, made by putting other elements into a structure from the Materials Project or the Crystallography Open Database and relaxing it with the learned potential PET-OMat"}, "values": {"host_band_gap_eV": 2.51, "stable_charges": [0, -1], "further_charges_may_be_stable": true, "transition_levels": [{"charges": "0/-1", "above_valence_band_eV": 0.36, "below_conduction_band_eV": 2.16}]}, "ground_state": {"method": "r²SCAN+rVV10", "program": "our DFT code", "energy_above_hull_meV_per_atom": 0, "magnetic_order": "none"}, "notes_on_the_results": {"notes": ["VASP then ran DD-RSH-CAM on two of the defect's structures and on the perfect cell, with the atoms held. Those are the states that were stable in r²SCAN or might become so, and the hybrid hasn't tested any other charge. The valence-band top is the perfect cell's highest level, moved by r²SCAN's step from its k-point to the true top, and the gap of 2.5 eV is DD-RSH-CAM's by our DFT code. These values leave out spin–orbit coupling, which narrows the ground state's gap by 0.24 eV. DD-RSH-CAM's share of exact exchange falls from 100% at short range to 14% at long range, which is the inverse of the crystal's electronic permittivity, and is half way between at 0.4 Å.", "As the Fermi level rises through the gap, the defect's charge goes from 0 to −1. (0/−1) lies 0.36 eV above the valence-band top and 2.16 eV below the conduction-band bottom. No positive state was found to be stable in the gap (but no starting structure put a second hole into the first one's distortion).", "Counting from the valence-band top, the study from r²SCAN+rVV10's energies, in HSE06's gap of 2.2 eV, has (0/−1) at 0.35 eV. That puts (0/−1) 1.83 eV below HSE06's conduction-band bottom. That study's energy at a charge of 0 isn't plain r²SCAN's, whose self-interaction tends to spread a carrier. The trapped hole's energy is taken from its orbital, as calculated in the same structure without that carrier.", "At a charge of −1, it has 4 Te at 2.76 Å, where Mg had 4 Te at 2.80 Å. At a charge of 0, with one unpaired electron and 72% of the atoms' spin on two Te, it has 4 Te at 2.67 to 2.90 Å, where Mg had 4 Te at 2.80 Å, and lies 0.5 Å off the site.", "With self-interaction taken out, the study in r²SCAN traps a hole 0.35 eV from the valence-band top, at a charge of 0. Methods can differ by half an eV or more on such a carrier, even on one structure."]}, "run_times": {"this_property": ["Our DFT code, r²SCAN DFPT permittivity and Born charges with their ground state (7 atoms, 75 k-points, 7×7×7 k-mesh for the density and further k-points of its own for the field's response): 62 s on 16 vCPUs (AMD EPYC).", "Our DFT code, RPA@r²SCAN dielectric matrix at one q-point with its ground state (7 atoms, 4 k-points, 979 empty bands, 150 eV screening cutoff): 88 s on 16 vCPUs (Intel Xeon).", "Our DFT code, DD-RSH-CAM single point (7 atoms, 4×4×4 k-mesh): 2.0 min on 16 vCPUs (Intel Xeon).", "Our DFT code, DD-RSH-CAM's screened stand-in single point with band energies (7 atoms, 4×4×4 k-mesh, bands at 2 k-points): 83 s on 16 vCPUs (Intel Xeon).", "Our DFT code, r²SCAN single point, 2 runs (7 atoms): 9 s (36 k-points) and 17 s (200 k-points) on 4 vCPUs (AMD EPYC).", "Our DFT code, r²SCAN single point with band energies, 2 runs (7 atoms, 36 k-points): 12 s (bands at 27 k-points) and 20 s (bands at 62 k-points) on 4 vCPUs (AMD EPYC).", "Our DFT code, HSE06 single point with band energies (7 atoms, 4×4×4 k-mesh, bands at 2 k-points): 43 s on 16 vCPUs (AMD EPYC).", "Our DFT code, r²SCAN single point with band energies (7 atoms, 75 k-points, bands at 4 k-points): 11 s on 4 vCPUs (Intel Xeon 6975P-C).", "Our DFT code, r²SCAN DFPT Γ-point phonons, permittivity and Born charges with their ground state (7 atoms, 75 k-points, 7×7×7 k-mesh for the density and further k-points of its own for the field's response): 2.9 min on 4 vCPUs (AMD EPYC).", "pydefect, finite-size charge corrections, 11 runs: 2 to 3 s each on 4 vCPUs, summing to 30 s.", "Its runs, timed or not, include those on the perfect crystal, and the semilocal search for the defect's structures."]}}